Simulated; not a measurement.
{"formula": "C8H8N2Se", "space_group": "P2_1/c", "property": "spin–orbit splittings at the band edges", "method": {"name": "r²SCAN with spin–orbit coupling", "program": "dft", "known_error": "In our tests on 11 semiconductors with no atom heavier than tellurium, r²SCAN's split-off energies were typically 5% under the measured ones (in Carrier and Wei, arXiv:cond-mat/0403409), while its gaps are usually too narrow, and its spin splittings have had only one test against measurement (Sakano et al., arXiv:1205.3005)."}, "notes": ["The bands, and so the gap, were made self-consistent with spin–orbit coupling, with no atom moved.", "The crystal has an inversion, which with time reversal keeps every level twofold, so no band's spins are split.", "Coordinates of k are in the reciprocal axes of the conventional cell.", "The remaining notes are on the crystal's structure and ground state.", "In a crystal of molecules, the gap in r²SCAN+rVV10 was typically 35 to 45% narrower than by G₀W₀ in our tests."], "structure": {"cell": {"a": 9.849, "b": 5.831, "c": 15.737, "beta": 122.02}, "sites": [["C", "4e", 0.0052, 0.0965, 0.4068], ["C", "4e", 0.0553, 0.1798, 0.2032], ["C", "4e", 0.0938, 0.7263, 0.3819], ["C", "4e", 0.1234, 0.5693, 0.9356], ["C", "4e", 0.1443, 0.5479, 0.1766], ["C", "4e", 0.1731, 0.1551, 0.7315], ["C", "4e", 0.403, 0.5425, 0.3012], ["C", "4e", 0.4152, 0.1704, 0.3817], ["H", "4e", 0.0275, 0.2533, 0.4493], ["H", "4e", 0.0778, 0.0214, 0.2446], ["H", "4e", 0.1888, 0.6002, 0.4083], ["H", "4e", 0.2403, 0.5401, 1.0023], ["H", "4e", 0.313, 0.692, 0.6952], ["H", "4e", 0.3268, 0.0635, 0.3843], ["H", "4e", 0.4848, 0.0659, 0.3605], ["H", "4e", 0.4945, 0.2536, 0.9553], ["N", "4e", 0.2879, 0.6652, 0.2226], ["N", "4e", 0.332, 0.1487, 0.8094], ["Se", "4e", 0.3839, 0.1167, 0.1193]], "relaxed_in": "r²SCAN+rVV10", "starting_structure": "a measured one from the Crystallography Open Database"}, "values": {"r²SCAN_gap_without_the_coupling_eV": 3.21, "r²SCAN_gap_with_the_coupling_eV": 3.15, "valence_top_at": "zone-boundary point k = (0.5, 0, 0)", "conduction_bottom_at": "near k = (0.5, 0.25, 0)", "valence_spin_splitting_meV": 0, "valence_spin_splitting_coefficient_α_eV_Å": 0, "conduction_spin_splitting_meV": 0, "conduction_spin_splitting_coefficient_α_eV_Å": 0}, "ground_state": {"method": "r²SCAN+rVV10", "program": "dft", "energy_above_hull_meV_per_atom": 157, "magnetic_order": "none"}, "notes_on_the_results": {"notes": ["Without the coupling, neither edge is a threefold level that lies clear of the other bands, so no split-off energy is given."]}, "run_times": {"this_property": ["r²SCAN single point, 2 runs (76 atoms): 9 s (12 k-points) and 54 s (60 k-points) on 16 vCPUs (Intel Xeon).", "r²SCAN single point with band energies, 3 runs (76 atoms, 12 k-points): from 15 s (bands at 25 k-points) to 36 s (bands at 45 k-points) on 16 vCPUs (Intel Xeon), summing to 83 s.", "r²SCAN+SOC single point with band energies (76 atoms, 12 k-points, with a search for the band edges over many further k-points): 50 s on 16 vCPUs (Intel Xeon).", "Together these used 52 vCPU-minutes."]}}